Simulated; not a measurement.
{"formula": "LiCa2CoH6", "space_group": "Fm-3m", "property": "relaxed structure and formation energy", "method": {"name": "r²SCAN", "program": "dft", "known_error": "On compounds other than oxides and halides in our tests, it missed measured formation enthalpies by 0.06 eV per atom and volumes by 1.6% on average. Its competing phases and elements may have used any of our builds. Put on one zero, their energies agreed within 0.13 meV per atom in nine of ten, but about one magnetic run in fifty ended in another state."}, "notes": ["A learned potential took the relaxation's first steps, and DFT finished it. No distortion of lower symmetry was looked for, except any that an order of spins or orbitals brings, so the crystal may be unstable against one.", "The hull is built from a list of measured and predicted phases of these elements, in the same method. Most of those were relaxed by a learned potential and then loosely by DFT, which in a few left the potential's cell as it was.", "In our tests the cohesive energies of 22 transition metals missed by 0.4 eV per atom on average, and a compound carries its elements' errors in proportion.", "The formation energy leaves out zero-point energy, which matters with so much hydrogen.", "Our list of phases has no other structure of this formula, so none was compared.", "Its gap is called direct or indirect in the zone of the magnetic cell, which is 4 times as large as the crystal's primitive cell and folds its bands.", "r²SCAN can choose the wrong magnetic order, or give one to a crystal that really has none."], "caution": "Some of these results are doubtful; see the notes after them.", "structure": {"cell": {"a": 7.151}, "sites": [["Li", "4a", 0, 0, 0], ["Ca", "8c", 0.25, 0.25, 0.25], ["Co", "4b", 0.5, 0.5, 0.5], ["H", "24e", 0.2607, 0, 0]], "relaxed_in": "r²SCAN", "before_relaxation": {"source": "a calculated one from the Open Quantum Materials Database", "space_group": "Fm-3m", "cell": {"a": 7.087}, "sites": [["Li", "4a", 0, 0, 0], ["Ca", "8c", 0.25, 0.25, 0.25], ["Co", "4b", 0.5, 0.5, 0.5], ["H", "24e", 0.2638, 0, 0]]}}, "values": {"formation_energy_eV_per_atom": -0.559, "energy_above_hull_meV_per_atom": 0, "cohesive_energy_eV_per_atom": 3.01, "band_gap_eV": 1.43, "gap_is_direct": false, "least_direct_gap_eV": 1.54, "density_g_per_cm3": 2.76, "volume_Å3_per_atom": 9.14, "magnetic_order": "antiferromagnetic", "kind_of_order_is_decided_in_this_method": true, "net_moment_μB_per_formula_unit": 0.0, "dimensions_of_bonding": 3, "is_polar": false, "nearest_neighbours_Å": {"Co–H": 1.71, "Li–H": 1.86, "Ca–H": 2.53}, "neighbours": {"Li": "6 H at 1.86 Å [LiH₆ octahedron]", "Ca": "12 H at 2.53 Å [CaH₁₂ cuboctahedron]", "Co": "6 H at 1.71 Å [CoH₆ octahedron]", "H": "1 Co at 1.71 Å, 1 Li at 1.86 Å and 4 Ca at 2.53 Å"}, "shortest_distances_of_other_pairs_Å": {"Li–Ca": 3.1, "Ca–Co": 3.1, "Li–Co": 3.58, "Ca–Ca": 3.58}, "lowest_mixture_of_other_formulas": [{"formula": "Ca2CoH6", "space_group": "Fm-3m", "share_of_atoms": 0.45, "formation_energy_eV_per_atom": -0.581, "structure_is_by_analogy": true}, {"formula": "CaH2", "space_group": "Pnma", "share_of_atoms": 0.3, "formation_energy_eV_per_atom": -0.673, "structure_is_from": "the Materials Project"}, {"formula": "LiH", "space_group": "Fm-3m", "share_of_atoms": 0.2, "formation_energy_eV_per_atom": -0.468, "structure_is_from": "the Materials Project"}, {"formula": "Co", "share_of_atoms": 0.05}], "energy_above_that_mixture_meV_per_atom": -2}, "notes_on_the_results": {"notes": ["Through its 6 H, Li shares faces with 8 Ca, and corners with 6 Co. Through its 12 H, Ca shares faces with 4 Li, 6 Ca and 4 Co, and corners with 12 Ca. Through its 6 H, Co shares faces with 8 Ca, and corners with 6 Li.", "The formation energy is relative to bcc Li, fcc Ca, ferromagnetic fcc Co (lower in r²SCAN than its usual form) and H₂ molecules.", "Without a U, the gap in r²SCAN of a compound with moments on an open d shell can be several times too narrow."]}, "run_times": {"relaxation_and_ground_state": ["The learned potential PET-OMat, first guess at the structure, which DFT may not use (10 atoms): 7 s on 4 vCPUs (Intel Xeon).", "r²SCAN single point, 9 runs: from 4 s (10 atoms, 6×6×6 k-mesh, light settings) to 11 s (20 atoms, 108 k-points, spin-polarised, light settings) on 4 vCPUs (Intel Xeon), summing to 72 s.", "r²SCAN single point, 3 runs (spin-polarised): from 7 s (20 atoms, 256 k-points) to 17 s (40 atoms, 128 k-points) on 16 vCPUs (Intel Xeon), summing to 33 s.", "r²SCAN relaxation (10 atoms, 6×6×6 k-mesh, spin-polarised, 6 steps): 16 s on 4 vCPUs (Intel Xeon).", "r²SCAN relaxation, 2 runs (spin-polarised): 12 s (40 atoms, 32 k-points, 5 steps) and 13 s (20 atoms, 64 k-points, 6 steps) on 16 vCPUs (Intel Xeon).", "r²SCAN single point with band energies, 4 runs (40 atoms, 128 k-points, spin-polarised): from 16 s (bands at 5 k-points) to 42 s (bands at 42 k-points) on 16 vCPUs (Intel Xeon), summing to 1.8 min.", "Together these used 50 vCPU-minutes."]}}